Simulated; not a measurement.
{"formula": "Sc2Ti2Sn2N", "space_group": "I4/mmm", "property": "electric field gradients and quadrupole couplings", "method": {"name": "r²SCAN", "program": "dft", "known_error": "In our tests on 74 crystals, none a known magnet or with a U, 83 quadrupole couplings lay typically 10% from the measured ones, but small ones can be far off, and in four salts with nearly degenerate d orbitals Fe's Mössbauer splittings were mostly 1.6 to 3 times too large."}, "notes": ["The gradients are for atoms at rest. Vzz is the tensor's principal value of largest size. A coupling is the size of eQVzz/h, for the isotope's tabulated quadrupole moment Q (Stone, IAEA, INDC(NDS)-0833, 2021).", "Spin–orbit coupling is left out, which can move the gradients at and beside Sn. In our tests it moved some heavy elements' by next to nothing, and Bi's in Bi₂Se₃ by over half.", "The gradients are those of the magnetic state, whose order, uneven filling of the orbitals or slight distortion can give a site a gradient or an asymmetry that the structure's symmetry forbids. Where it makes a site's atoms differ, the largest is given. An NQR line leaves out the hyperfine field of that order, which would split it."], "caution": "Some of these results are doubtful; see the notes after them.", "values": {"sites": {"Sc": {"Vzz_1e21_V_per_m2": -2.69, "asymmetry": 0.07, "Vzz_axis": "along c (towards a neighbouring N)", "isotope": "45Sc", "quadrupole_coupling_size_MHz": 14.3, "highest_NQR_line_MHz": 3.06}, "Ti": {"Vzz_1e21_V_per_m2": -7.61, "asymmetry": 0.14, "isotope": "49Ti", "quadrupole_coupling_size_MHz": 45.5, "highest_NQR_line_MHz": 9.72}, "Sn": {"Vzz_1e21_V_per_m2": -2.23, "asymmetry": 0.09}, "N": {"Vzz_1e21_V_per_m2": 1.62, "asymmetry": 0.11, "isotope": "14N", "quadrupole_coupling_size_MHz": 0.8, "highest_NQR_line_MHz": 0.622}}}, "structure": {"cell": {"a": 4.178, "c": 14.817}, "sites": [["Sc", "4e", 0, 0, 0.154], ["Ti", "4c", 0, 0.5, 0], ["Sn", "4e", 0, 0, 0.3584], ["N", "2a", 0, 0, 0]], "relaxed_in": "r²SCAN", "starting_structure": "a calculated one from the Alexandria database"}, "ground_state": {"method": "r²SCAN", "program": "dft", "energy_above_hull_meV_per_atom": 0, "magnetic_order": "antiferromagnetic"}, "notes_on_the_results": {"notes": ["At Ti, Sn and N, a coarser mesh of k-points may change the gradient by up to a quarter, or by 0.04 × 10²¹ V/m² where it is small.", "The remaining notes are on the crystal's structure and ground state.", "Only some starts reach its moments, and DFT often gives such a metal moments that the real one lacks, so this one's may not be real."]}, "run_times": {"this_property": ["r²SCAN single point with electric field gradients, 2 runs (14 atoms, spin-polarised): 48 s (392 k-points) and 82 s (864 k-points) on 16 vCPUs (AMD EPYC)."]}}